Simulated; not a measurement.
{"formula": "C18H10Cd2N4O12", "space_group": "C2/m", "property": "refractive index and optical absorption", "method": {"name": "r²SCAN+rVV10 by independent particles, moved to HSE06's gap, without excitons, local fields, phonons or spin–orbit coupling", "program": "dft", "known_error": "In our tests on 54 crystals with direct gaps over 1.2 eV, it missed the refractive index measured below the gap by 3% on average, while Abbe numbers were about a quarter too high, and absorption near the edge was often only half the measured."}, "notes": ["Local fields would lower the index and the absorption most for light polarised perpendicular to its layers. In our tests on four layered semiconductors, that index less the one within the layers was 0.2 to 0.6 too high, so a large birefringence may be half the real one, and a small one many times too small or of the wrong sign.", "The onsets share the error of HSE06's gap. In our tests on 150 semiconductors to which it gave 1 to 4 eV, HSE06 missed the measured gap by 0.3 eV on average, and was up to about 1 eV too narrow in ionic ones.", "Coordinates of k are in the reciprocal axes of the conventional cell.", "The remaining notes are on the crystal's structure and ground state.", "The gap in r²SCAN+rVV10 is typically 20 to 30% too narrow, by our tests."], "structure": {"cell": {"a": 11.062, "b": 7.627, "c": 11.834, "beta": 107.58}, "sites": [["Cd", "4i", 0.0698, 0, 0.2846], ["C", "4i", 0.0689, 0, 0.0059], ["C", "4i", 0.2255, 0, 0.9169], ["C", "4i", 0.2738, 0, 0.1253], ["C", "4i", 0.3167, 0, 0.0268], ["C", "4i", 0.3516, 0, 0.4902], ["C", "8j", 0.0844, 0.4045, 0.3081], ["C", "8j", 0.1171, 0.3471, 0.4315], ["O", "4i", 0.1182, 0, 0.6562], ["O", "4i", 0.3076, 0, 0.3803], ["O", "8j", 0.0593, 0.3022, 0.2222], ["O", "8j", 0.1167, 0.1898, 0.4596], ["N", "4i", 0.1017, 0, 0.9064], ["N", "4i", 0.1505, 0, 0.1152], ["H", "4i", 0.2493, 0, 0.8346], ["H", "4i", 0.3375, 0, 0.2149], ["H", "4i", 0.4171, 0, 0.0369], ["H", "8j", 0.1161, 0.0984, 0.6026]], "relaxed_in": "r²SCAN+rVV10", "starting_structure": "a measured one from the Crystallography Open Database"}, "values": {"refractive_index_at_long_wavelengths": 2.03, "electronic_permittivity": 4.1, "refractive_index_at_589_nm": 2.32, "refractive_index_at_589_nm_by_polarisation": {"along a": 1.83, "along b": 2.44, "perpendicular to the ab plane": 2.62}, "birefringence_at_long_wavelengths": 0.449, "birefringence_at_589_nm": 0.792, "abbe_number": null, "onset_of_direct_absorption_at_1_per_μm_eV": 2.58, "onset_above_band_gap_eV": 0.0, "onset_of_direct_absorption_at_10_per_μm_eV": 2.62, "direct_absorption_at_589_nm_per_μm": 0, "efficiency_of_an_ideal_solar_cell_0.5_μm_thick_by_direct_absorption_percent": 11.0}, "ground_state": {"method": "r²SCAN+rVV10", "program": "dft", "energy_above_hull_meV_per_atom": 261, "magnetic_order": "none"}, "notes_on_the_results": {"notes": ["Every transition is moved up by 0.59 eV, which makes the least direct gap 2.58 eV, as in HSE06. That is also its band gap.", "The transition across r²SCAN+rVV10's least direct gap, at the zone-boundary point k = (1, 0, −0.5), is weak: its Kane energy 2|p|²/m is 0.82 eV, as a mean over polarisations. The first transition at that point whose mean Kane energy is 1 eV or more lies 0.36 eV higher. But absorption is strong just above that gap, so the transition across the least direct gap doesn't describe the edge.", "Some polarisation reaches 1 per μm at 2.58 eV, and at 2.77 eV all of them do, a spread of 0.19 eV. The first polarisation lies perpendicular to the ab plane and the last along a, 89° apart.", "Up to 10 eV, the mean ε₂, smoothed by 0.1 eV, has 5 peaks, of which the lowest in energy and the most prominent are 6.8 at 2.8 eV, 4.0 at 4.6 eV, 4.9 at 6.3 eV and 1.4 at 8.3 eV.", "The mean index rises by 0.7887 from 656 to 486 nm, for an Abbe number of 1.7, which doesn't count, since the crystal absorbs at or near those wavelengths.", "Sunlight (AM1.5G) offers 5.2 mA/cm² above the band gap of 2.58 eV, of which a film 500 nm thick on a mirror, with no reflection at its front, absorbs 5.2. With only the radiative loss of a perfect absorber with that gap, a film's efficiency would be 11.0%."]}, "run_times": {"this_property": ["HSE06 single point with band energies (46 atoms, 24 k-points, bands at 5 k-points): 59 s on 16 vCPUs (AMD EPYC).", "r²SCAN+rVV10 single point with independent-particle optics, 2 runs (46 atoms, 42 k-points): 28 s (1 k-point for the optics, 61 empty bands) and 15 min (114 empty bands, k·p interpolation between the k-points) on 16 vCPUs (AMD EPYC).", "Together these used 4.3 vCPU-hours."]}}